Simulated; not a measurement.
{"formula": "Ba3MgRuIrO9", "space_group": "P-3m1", "property": "a calculation that gave no result", "of": {"calculation": "the electrons' response", "settings": {"functional": "hse06"}}, "method": {"name": "the electrons' response in HSE06, for the crystal as relaxed in r²SCAN", "program": "dft"}, "notes": ["The remaining notes are on the crystal's structure and ground state.", "With spin–orbit coupling a gap in r²SCAN is usually too narrow, so it needn't be nearer the real one than the gap without.", "The magnetic orders were compared without spin–orbit coupling, which is strong on Ru and Ir, and can change which is lowest.", "r²SCAN can choose the wrong magnetic order, or give one to a crystal that really has none."], "caution": "The crystal's structure or ground state is in some doubt; see the notes after the results.", "structure": {"cell": {"a": 5.773, "c": 14.212}, "sites": [["Ba", "2c", 0, 0, 0.2488], ["Ba", "2d", "1/3", "2/3", 0.0883], ["Ba", "2d", "1/3", "2/3", 0.41], ["Mg", "1a", 0, 0, 0], ["Mg", "1b", 0, 0, 0.5], ["Ru", "2d", "1/3", "2/3", 0.6531], ["Ir", "2d", "1/3", "2/3", 0.8448], ["O", "6i", 0.1717, 0.8283, 0.583], ["O", "6i", 0.1709, 0.8291, 0.9181], ["O", "6i", 0.484, 0.516, 0.7498]], "relaxed_in": "r²SCAN", "starting_structure": "a calculated one from the Materials Project"}, "ground_state": {"method": "r²SCAN", "program": "dft", "energy_above_hull_meV_per_atom": 3, "magnetic_order": "antiferromagnetic"}, "notes_on_the_results": {"notes": ["The electrons, or their response, did not reach self-consistency.", "The remaining notes are on the crystal's structure and ground state.", "In its magnetic order, a distortion strains the crystal by up to 0.4% and shifts atoms by up to 0.02 Å, which is averaged out in the structure that is given.", "Without a U, the gap in r²SCAN of a compound with moments on an open d shell can be several times too narrow."]}, "run_times": {"this_calculation": ["HSE06 single point (60 atoms, 15 k-points, spin-polarised): 6.0 min on 16 vCPUs (Intel Xeon).", "HSE06 DFPT permittivity and Born charges with their ground state, stopped by an error, 2 runs (60 atoms, 15 k-points, spin-polarised): 8.4 to 9.1 h each on 32 vCPUs (Intel Xeon).", "Together these used 561 vCPU-hours."]}}